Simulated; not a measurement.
{"formula": "Ni2AlO4", "space_group": "Fd-3m", "property": "surface energy and work function", "of": {"face": "(1 0 0)", "termination": "half a plane of Al, with Ni2O4 at 1.01 Å beneath it as cut"}, "method": {"name": "r²SCAN on a slab", "program": "dft", "known_error": "In our r²SCAN tests on four faces of Fe and Ni, work functions were 0.25 to 1.0 eV too low, and Fe's mean surface energy matched measurement; other magnets' are untested."}, "notes": ["The slab was started in the crystal's magnetic order, and no other was tried at the face.", "The surface stress is rough: in our test on one face of a metal, it went from 0.8 to 1.9 N/m with the mesh and the thickness.", "The moments are sizes, for each element's outermost atoms, however deep those lie. Each is within a sphere whose radius is about 0.4 of its atom's shortest bond, so a change in that bond at the face changes the value by that alone.", "The cut leaves half of one plane on each side, and a face that ends in a whole plane can have very different values.", "The cut breaks 12.2 Ni–O (2.00 Å) and 6.1 Al–O (1.80 Å) bonds per nm², for the two new faces together.", "The slab's atoms weren't shaken in DFT, so any distortion that orders the orbitals at the face may have been missed. In our tests with a U on six faces whose ions have a choice of orbitals, shaking lowered two surface energies, by 12 and 23%.", "The slab is bare and stoichiometric. A learned potential (PET-OMat) chose its cut and starting positions, from which r²SCAN relaxed it. A reconstruction may have been missed, and no other thickness was tried.", "The remaining notes are on the crystal's structure and ground state.", "Without a U, r²SCAN can turn an insulating oxide or halide with moments into a metal.", "r²SCAN can give a metal moments that are too large, or that the real one lacks, and can choose the wrong order."], "caution": "Some of these results are doubtful; see the notes after them.", "values": {"surface_energy_J_per_m2": 1.2, "work_function_eV": 5.59, "tensile_surface_stress_averaged_over_directions_N_per_m": 0.7, "outer_atoms_move_out_from_slab_middle_A": {"Al": -1.27}, "moment_within_spheres_of_topmost_atoms_μB": {"Ni": 1.02}, "their_moment_within_spheres_in_the_crystal_μB": {"Ni": 1.34}}, "structure": {"origin_choice": 2, "cell": {"a": 8.091}, "sites": [["Ni", "16c", 0, 0, 0], ["Al", "8b", 0.375, 0.375, 0.375], ["O", "32e", 0.2468, 0.2468, 0.2468]], "relaxed_in": "r²SCAN", "starting_structure": "a calculated one from the Materials Project", "slab": {"atoms": 84, "thickness_A": 12.1, "surface_cell": {"a": 8.09, "b": 8.09, "gamma": 90.0}}}, "ground_state": {"method": "r²SCAN", "program": "dft", "energy_above_hull_meV_per_atom": 57, "magnetic_order": "ferromagnetic", "kind_of_order_is_decided_in_this_method": false}, "notes_on_the_results": {"notes": ["Relaxing forms new Al–O bonds of 1.83 Å in place of severed ones.", "It moves Al atoms by up to 1.3 Å, so the values are of a face that has rearranged, and may no longer end as it was cut.", "In r²SCAN+U (U = 2.4 eV on Ni) the crystal is a metal. Here it's relaxed and cut without the U, which our slabs keep only for closed shells, or for magnets with a clear gap. The slab's d or f electrons may still have settled in other orbitals than the crystal's, which isn't checked directly.", "Another cut of this face gives 1.25 J/m², as the mean of its two sides.", "The remaining notes are on the crystal's structure and ground state.", "Another structure of this formula, one from the Materials Project in space group Imma, lies 10 meV per atom below the crystal.", "The magnetic order is undecided, since the lowest states are too close to rank with confidence."]}, "run_times": {"this_property": ["The learned potential PET-OMat, first guess at the structure, which DFT may not use (14 atoms): 13 s on 4 vCPUs (AMD EPYC).", "The learned potential PET-OMat, screening and relaxations of candidate slabs, 4 runs: from 74 s (at most 96 atoms, 1 face) to 4.8 min (at most 155 atoms, 2 faces) on 16 vCPUs, summing to 14 min.", "r²SCAN relaxation in a fixed cell (42 atoms, 49 k-points, spin-polarised, cell with vacuum, 7 steps): 6 s on one H100 GPU.", "r²SCAN relaxation in a fixed cell (84 atoms, 25 k-points, spin-polarised, cell with vacuum, 6 steps): 1.8 min on 16 vCPUs (AMD EPYC).", "r²SCAN single point, 2 runs (spin-polarised, cell with vacuum): 1.7 min (42 atoms, 100 k-points) and 2.0 min (84 atoms, 49 k-points) on 16 vCPUs (AMD EPYC).", "r²SCAN single point, 2 runs (spin-polarised): 2.8 min (14 atoms, 1,700 k-points) and 4.6 min (28 atoms, 833 k-points) on 4 vCPUs (AMD EPYC).", "r²SCAN relaxation in a fixed cell, 4 runs (spin-polarised, cell with vacuum): from 76 s (42 atoms, 49 k-points, 6 steps) to 3.3 min (56 atoms, 35 k-points, 8 steps) on 16 vCPUs (AMD EPYC), summing to 10 min.", "r²SCAN single point, 7 runs (spin-polarised): from 36 s (14 atoms, 1,400 k-points) to 3.3 min (84 atoms, 60 k-points, cell with vacuum) on 16 vCPUs (AMD EPYC), summing to 13 min.", "Together these used 12 vCPU-hours and 6 s of an H100.", "These runs were for 6 cuts of its faces together."]}}